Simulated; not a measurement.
{"series": "Core levels after adsorption of BCl3 on amorphous Al₂O₃", "what_changes": "how the surface is ended", "about": "These values are gathered from the members' own records, and the series may have further members that aren't given here. A pair of members is compared in the methods that have both. The methods disagree on it if two put it in opposite orders, each by more than any stated margin, and it's otherwise too close to tell if one is within that margin. Signs are counted likewise. A percentage is null where the mean size is within the margin. Agreement between methods doesn't show that they're right.", "quantities": [{"quantity": "B 1s binding energy from the clean face's vacuum level, in eV", "methods_and_checks": ["Plane-wave PAW DFT in VASP 6.6.1, as the difference of total energies with and without a core hole, corrected on a surface for the hole's periodic images. Each functional takes the same structure, which r²SCAN+rVV10 in our DFT code relaxed, mostly from a learned potential's proposal. Each element's binding energies are tied to one measured line, so the functionals' agreement on their size shows little, and it's their changes between members that test them. The runs have a frozen core, and on our test molecules r²SCAN's 2p shifts of Al, Si, P and S were on average 6 to 7% larger than all-electron PySCF's, by up to 0.6 eV, and some metals' were off by as large a share or more. A small shift whose initial- and final-state parts nearly cancel can be off by a larger one. A member with unlike atoms of an element gives the sort that its note names. Unless the quantity names an element, that atom can be of another element from one member to the next, as the one that binds comes first. Outside metals each face has its own zero, its vacuum level, so a change of binding energy between faces includes that of their potentials, and spectra wouldn't show it as it stands. Members can differ in their site and coverage, and their own records have the known errors."], "members": [{"member": "bare amorphous Al₂O₃", "note": "1s of B in BCl3, bonded to 3 Cl, and to O of the surface; its sort is unchecked against measurements", "r²SCAN": 199.18, "HSE06": 199.13, "PBEsol": 199.15}, {"member": "amorphous Al₂O₃ with 7.2 F per nm²", "note": "1s of B in BCl3, bonded to 3 Cl, and to O of the surface; its own record has a doubt; its sort is unchecked against measurements", "r²SCAN": 199.44, "HSE06": 199.44, "PBEsol": 199.41}, {"member": "amorphous Al₂O₃ with 7.2 OH per nm²", "note": "1s of B in BCl3, bonded to 3 Cl, and to O of the surface; its sort is unchecked against measurements", "r²SCAN": 198.09, "HSE06": 198.0, "PBEsol": 198.06}], "agreement": {"margin": 0.1, "all methods": {"on_each_member's_sign": {"agree": 3, "disagree": 0}, "on_each_pair's_order": {"agree": 3, "disagree": 0}}, "HSE06 against r²SCAN": {"on_each_member's_sign": {"agree": 3, "disagree": 0}, "on_each_pair's_order": {"agree": 3, "disagree": 0}, "mean_difference": -0.0467, "mean_absolute_difference_as_percent_of_the_mean_size": 0.0, "mean_absolute_difference_in_changes_between_members_as_percent_of_their_mean_size": 6.7}, "PBEsol against r²SCAN": {"on_each_member's_sign": {"agree": 3, "disagree": 0}, "on_each_pair's_order": {"agree": 3, "disagree": 0}, "mean_difference": -0.03, "mean_absolute_difference_as_percent_of_the_mean_size": 0.0, "mean_absolute_difference_in_changes_between_members_as_percent_of_their_mean_size": 0.0}}}, {"quantity": "shift from free BCl3's B bonded to 3 Cl, in eV", "methods_and_checks": ["Plane-wave PAW DFT in VASP 6.6.1, as the difference of total energies with and without a core hole, corrected on a surface for the hole's periodic images. Each functional takes the same structure, which r²SCAN+rVV10 in our DFT code relaxed, mostly from a learned potential's proposal. Each element's binding energies are tied to one measured line, so the functionals' agreement on their size shows little, and it's their changes between members that test them. The runs have a frozen core, and on our test molecules r²SCAN's 2p shifts of Al, Si, P and S were on average 6 to 7% larger than all-electron PySCF's, by up to 0.6 eV, and some metals' were off by as large a share or more. A small shift whose initial- and final-state parts nearly cancel can be off by a larger one. A member with unlike atoms of an element gives the sort that its note names. Unless the quantity names an element, that atom can be of another element from one member to the next, as the one that binds comes first. Outside metals each face has its own zero, its vacuum level, so a change of binding energy between faces includes that of their potentials, and spectra wouldn't show it as it stands. Members can differ in their site and coverage, and their own records have the known errors."], "members": [{"member": "bare amorphous Al₂O₃", "note": "1s of B in BCl3, bonded to 3 Cl, and to O of the surface; counted from free BCl3's B bonded to 3 Cl; its sort is unchecked against measurements", "r²SCAN": -0.8, "HSE06": -0.85, "PBEsol": -0.83}, {"member": "amorphous Al₂O₃ with 7.2 F per nm²", "note": "1s of B in BCl3, bonded to 3 Cl, and to O of the surface; counted from free BCl3's B bonded to 3 Cl; its own record has a doubt; its sort is unchecked against measurements", "r²SCAN": -0.54, "HSE06": -0.54, "PBEsol": -0.57}, {"member": "amorphous Al₂O₃ with 7.2 OH per nm²", "note": "1s of B in BCl3, bonded to 3 Cl, and to O of the surface; counted from free BCl3's B bonded to 3 Cl; its sort is unchecked against measurements", "r²SCAN": -1.89, "HSE06": -1.98, "PBEsol": -1.92}], "agreement": {"margin": 0.1, "all methods": {"on_each_member's_sign": {"agree": 3, "disagree": 0}, "on_each_pair's_order": {"agree": 3, "disagree": 0}}, "HSE06 against r²SCAN": {"on_each_member's_sign": {"agree": 3, "disagree": 0}, "on_each_pair's_order": {"agree": 3, "disagree": 0}, "mean_difference": -0.0467, "mean_absolute_difference_as_percent_of_the_mean_size": 4.3, "mean_absolute_difference_in_changes_between_members_as_percent_of_their_mean_size": 6.7}, "PBEsol against r²SCAN": {"on_each_member's_sign": {"agree": 3, "disagree": 0}, "on_each_pair's_order": {"agree": 3, "disagree": 0}, "mean_difference": -0.03, "mean_absolute_difference_as_percent_of_the_mean_size": 2.8, "mean_absolute_difference_in_changes_between_members_as_percent_of_their_mean_size": 0.0}}}, {"quantity": "Cl 2p3/2 binding energy from the clean face's vacuum level, in eV", "methods_and_checks": ["Plane-wave PAW DFT in VASP 6.6.1, as the difference of total energies with and without a core hole, corrected on a surface for the hole's periodic images. Each functional takes the same structure, which r²SCAN+rVV10 in our DFT code relaxed, mostly from a learned potential's proposal. Each element's binding energies are tied to one measured line, so the functionals' agreement on their size shows little, and it's their changes between members that test them. The runs have a frozen core, and on our test molecules r²SCAN's 2p shifts of Al, Si, P and S were on average 6 to 7% larger than all-electron PySCF's, by up to 0.6 eV, and some metals' were off by as large a share or more. A small shift whose initial- and final-state parts nearly cancel can be off by a larger one. A member with unlike atoms of an element gives the sort that its note names. Unless the quantity names an element, that atom can be of another element from one member to the next, as the one that binds comes first. Outside metals each face has its own zero, its vacuum level, so a change of binding energy between faces includes that of their potentials, and spectra wouldn't show it as it stands. Members can differ in their site and coverage, and their own records have the known errors."], "members": [{"member": "bare amorphous Al₂O₃", "note": "2p3/2 of Cl in BCl3, bonded to B, and to Al of the surface; its sort is unchecked against measurements", "r²SCAN": 205.53, "HSE06": 205.54, "PBEsol": 205.5}, {"member": "amorphous Al₂O₃ with 7.2 F per nm²", "note": "2p3/2 of Cl in BCl3, bonded to B, and to Al of the surface; the mean of 1 at 206.03 and 1 at 206.18 in r²SCAN; its own record has a doubt; its sort is unchecked against measurements", "r²SCAN": 206.11, "HSE06": 206.14, "PBEsol": 206.08}, {"member": "amorphous Al₂O₃ with 7.2 OH per nm²", "note": "2p3/2 of Cl in BCl3, bonded to B; its sort is unchecked against measurements", "r²SCAN": 204.19, "HSE06": 204.18, "PBEsol": 204.18}], "agreement": {"margin": 0.1, "all methods": {"on_each_member's_sign": {"agree": 3, "disagree": 0}, "on_each_pair's_order": {"agree": 3, "disagree": 0}}, "HSE06 against r²SCAN": {"on_each_member's_sign": {"agree": 3, "disagree": 0}, "on_each_pair's_order": {"agree": 3, "disagree": 0}, "mean_difference": 0.01, "mean_absolute_difference_as_percent_of_the_mean_size": 0.0, "mean_absolute_difference_in_changes_between_members_as_percent_of_their_mean_size": 2.1}, "PBEsol against r²SCAN": {"on_each_member's_sign": {"agree": 3, "disagree": 0}, "on_each_pair's_order": {"agree": 3, "disagree": 0}, "mean_difference": -0.0233, "mean_absolute_difference_as_percent_of_the_mean_size": 0.0, "mean_absolute_difference_in_changes_between_members_as_percent_of_their_mean_size": 1.0}}}, {"quantity": "shift from free BCl3's Cl bonded to B, in eV", "methods_and_checks": ["Plane-wave PAW DFT in VASP 6.6.1, as the difference of total energies with and without a core hole, corrected on a surface for the hole's periodic images. Each functional takes the same structure, which r²SCAN+rVV10 in our DFT code relaxed, mostly from a learned potential's proposal. Each element's binding energies are tied to one measured line, so the functionals' agreement on their size shows little, and it's their changes between members that test them. The runs have a frozen core, and on our test molecules r²SCAN's 2p shifts of Al, Si, P and S were on average 6 to 7% larger than all-electron PySCF's, by up to 0.6 eV, and some metals' were off by as large a share or more. A small shift whose initial- and final-state parts nearly cancel can be off by a larger one. A member with unlike atoms of an element gives the sort that its note names. Unless the quantity names an element, that atom can be of another element from one member to the next, as the one that binds comes first. Outside metals each face has its own zero, its vacuum level, so a change of binding energy between faces includes that of their potentials, and spectra wouldn't show it as it stands. Members can differ in their site and coverage, and their own records have the known errors."], "members": [{"member": "bare amorphous Al₂O₃", "note": "2p3/2 of Cl in BCl3, bonded to B, and to Al of the surface; counted from free BCl3's Cl bonded to B; its sort is unchecked against measurements", "r²SCAN": -1.34, "HSE06": -1.35, "PBEsol": -1.36}, {"member": "amorphous Al₂O₃ with 7.2 F per nm²", "note": "2p3/2 of Cl in BCl3, bonded to B, and to Al of the surface; the mean of 1 at -0.84 and 1 at -0.69 in r²SCAN; counted from free BCl3's Cl bonded to B; its own record has a doubt; its sort is unchecked against measurements", "r²SCAN": -0.77, "HSE06": -0.75, "PBEsol": -0.79}, {"member": "amorphous Al₂O₃ with 7.2 OH per nm²", "note": "2p3/2 of Cl in BCl3, bonded to B; counted from free BCl3's Cl bonded to B; its sort is unchecked against measurements", "r²SCAN": -2.68, "HSE06": -2.71, "PBEsol": -2.69}], "agreement": {"margin": 0.1, "all methods": {"on_each_member's_sign": {"agree": 3, "disagree": 0}, "on_each_pair's_order": {"agree": 3, "disagree": 0}}, "HSE06 against r²SCAN": {"on_each_member's_sign": {"agree": 3, "disagree": 0}, "on_each_pair's_order": {"agree": 3, "disagree": 0}, "mean_difference": -0.00667, "mean_absolute_difference_as_percent_of_the_mean_size": 1.3, "mean_absolute_difference_in_changes_between_members_as_percent_of_their_mean_size": 2.6}, "PBEsol against r²SCAN": {"on_each_member's_sign": {"agree": 3, "disagree": 0}, "on_each_pair's_order": {"agree": 3, "disagree": 0}, "mean_difference": -0.0167, "mean_absolute_difference_as_percent_of_the_mean_size": 1.0, "mean_absolute_difference_in_changes_between_members_as_percent_of_their_mean_size": 0.5}}}, {"quantity": "shift from the substrate's own line, of a surface atom that the species has changed, in eV", "methods_and_checks": ["Plane-wave PAW DFT in VASP 6.6.1, as the difference of total energies with and without a core hole, corrected on a surface for the hole's periodic images. Each functional takes the same structure, which r²SCAN+rVV10 in our DFT code relaxed, mostly from a learned potential's proposal. Each element's binding energies are tied to one measured line, so the functionals' agreement on their size shows little, and it's their changes between members that test them. The runs have a frozen core, and on our test molecules r²SCAN's 2p shifts of Al, Si, P and S were on average 6 to 7% larger than all-electron PySCF's, by up to 0.6 eV, and some metals' were off by as large a share or more. A small shift whose initial- and final-state parts nearly cancel can be off by a larger one. A member with unlike atoms of an element gives the sort that its note names. Unless the quantity names an element, that atom can be of another element from one member to the next, as the one that binds comes first. Outside metals each face has its own zero, its vacuum level, so a change of binding energy between faces includes that of their potentials, and spectra wouldn't show it as it stands. Members can differ in their site and coverage, and their own records have the known errors."], "members": [{"member": "bare amorphous Al₂O₃", "note": "2p3/2 of surface Al bonded to 4 O, and to Cl of the species; its sort is unchecked against measurements", "r²SCAN": 0.93, "HSE06": 0.95, "PBEsol": 0.87}, {"member": "amorphous Al₂O₃ with 7.2 F per nm²", "note": "2p3/2 of surface Al bonded to 3 O and F, and to Cl of the species; its own record has a doubt; its sort is unchecked against measurements", "r²SCAN": 0.45, "HSE06": 0.43, "PBEsol": 0.4}, {"member": "amorphous Al₂O₃ with 7.2 OH per nm²", "note": "1s of surface O bonded to H and Al, and to B of the species; its sort is unchecked against measurements", "r²SCAN": 2.81, "HSE06": 2.83, "PBEsol": 2.71}], "agreement": {"margin": 0.1, "all methods": {"on_each_member's_sign": {"agree": 3, "disagree": 0}, "on_each_pair's_order": {"agree": 3, "disagree": 0}}, "HSE06 against r²SCAN": {"on_each_member's_sign": {"agree": 3, "disagree": 0}, "on_each_pair's_order": {"agree": 3, "disagree": 0}, "mean_difference": 0.00667, "mean_absolute_difference_as_percent_of_the_mean_size": 1.4, "mean_absolute_difference_in_changes_between_members_as_percent_of_their_mean_size": 1.7}, "PBEsol against r²SCAN": {"on_each_member's_sign": {"agree": 3, "disagree": 0}, "on_each_pair's_order": {"agree": 3, "disagree": 0}, "mean_difference": -0.07, "mean_absolute_difference_as_percent_of_the_mean_size": 5.0, "mean_absolute_difference_in_changes_between_members_as_percent_of_their_mean_size": 2.1}}}]}